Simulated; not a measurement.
{"formula": "Sr2Mn2O5", "space_group": "Pbam", "property": "surface energy and band edges", "of": {"face": "(1 0 0)", "termination": "half a plane of O, with O at 0.18 Å and SrO at 1.16 Å beneath it as cut"}, "method": {"name": "r²SCAN+U (U = 1.7 eV on Mn) on a slab, with HSE06 for the band edges that are marked so", "program": "dft", "known_error": "Magnets with a gap are untested, and on ten faces of other crystals ionisation energies were on average 0.8 eV too low in r²SCAN and 0.4 eV off in HSE06, and up to 1.7 and 1.1 too low. No slab in those tests had a U."}, "notes": ["The slab was started in the crystal's magnetic order, and no other was tried at the face.", "The band edges are the crystal's own, and leave out the face's states in the gap.", "The moments are sizes, for each element's outermost atoms, however deep those lie. Each is within a sphere whose radius is about 0.4 of its atom's shortest bond, so a change in that bond at the face changes the value by that alone.", "The cut leaves half of one plane on each side, and a face that ends in a whole plane can have very different values.", "The cut breaks 24.3 Sr–O (2.67 to 2.78 Å) and 7.3 Mn–O (1.88 to 1.95 Å) bonds per nm², for the two new faces together.", "The slab is bare and stoichiometric. A learned potential (PET-OMat) chose its cut and starting positions, from which r²SCAN+U relaxed it, with its middle held. A reconstruction may have been missed.", "The remaining notes are on the crystal's structure and ground state.", "In our tests on oxides, the gap in r²SCAN with a U missed measured ones by 0.5 eV on average, and was about as often too wide as too narrow.", "r²SCAN+U can choose the wrong magnetic order, or give one to a crystal that really has none."], "caution": "Some of these results are doubtful; see the notes after them.", "values": {"surface_energy_J_per_m2": 1.36, "ionisation_energy_eV": 5.71, "electron_affinity_eV": 3.75, "ionisation_energy_hse06_eV": 6.33, "electron_affinity_hse06_eV": 3.18, "gap_at_face_eV": 1.36, "filled_surface_states_above_valence_top_eV": 0.61, "tensile_surface_stress_averaged_over_directions_N_per_m": -0.5, "outer_atoms_move_out_from_slab_middle_A": {"O": -0.48}, "moment_within_spheres_of_topmost_atoms_μB": {"Mn": 3.74}, "their_moment_within_spheres_in_the_crystal_μB": {"Mn": 3.19}}, "structure": {"cell": {"a": 5.519, "b": 10.772, "c": 3.815}, "sites": [["Sr", "4g", 0.2106, 0.1358, 0], ["Mn", "4h", 0.237, 0.3792, 0.5], ["O", "2b", 0, 0, 0.5], ["O", "4g", 0.2112, 0.3961, 0], ["O", "4h", 0.0318, 0.7275, 0.5]], "relaxed_in": "r²SCAN+U (U = 1.7 eV on Mn)", "starting_structure": "a measured one from the Crystallography Open Database", "slab": {"atoms": 108, "thickness_A": 16.6, "surface_cell": {"a": 7.63, "b": 10.77, "gamma": 90.0}}}, "ground_state": {"method": "r²SCAN+U", "program": "dft", "energy_above_hull_meV_per_atom": 0, "magnetic_order": "antiferromagnetic"}, "notes_on_the_results": {"notes": ["In HSE06 the crystal and the slab may have their open shells in different states, so its band edges are less sure.", "In the slab's middle, the orbitals that have a U started from the crystal's own filling. Near its faces they went on from a thinner slab's, which had started from that too. The free atoms were slightly shaken. Some or all of the outer Mn ions ended in another filling than the crystal's. The outer ions' other fillings weren't searched, and one may lie lower.", "Another cut of this face gives 1.4 J/m²."]}, "run_times": {"this_property": ["The learned potential PET-OMat, first guess at the structure, which DFT may not use (36 atoms): 11 s on 4 vCPUs (AMD EPYC).", "The learned potential PET-OMat, screening and relaxations of candidate slabs, 6 runs: from 9 s (at most 96 atoms) to 7.2 min (at most 200 atoms, 8 faces) on 16 vCPUs (AMD EPYC), summing to 14 min.", "r²SCAN+U relaxation in a fixed cell, 15 runs (spin-polarised): from 72 s (36 atoms, 30 k-points, 5 steps) to 20 min (180 atoms, 6 k-points, cell with vacuum, 6 steps) on 16 vCPUs, summing to 65 min.", "r²SCAN+U single point, 20 runs (spin-polarised): from 8 s (36 atoms, 30 k-points) to 8.7 min (180 atoms, 12 k-points, cell with vacuum) on 16 vCPUs, summing to 41 min.", "r²SCAN+U single point with band energies, 5 runs (spin-polarised, cell with vacuum): from 3.1 min (108 atoms, 6 k-points, bands at 17 k-points) to 27 min (180 atoms, 12 k-points, bands at 17 k-points) on 16 vCPUs, summing to 47 min.", "r²SCAN+U single point with band energies (36 atoms, 16 k-points, bands at 1 k-point, spin-polarised): 49 s on 4 vCPUs (Intel Xeon).", "HSE06 single point with band energies (36 atoms, 16 k-points, bands at 2 k-points, spin-polarised): 98 s on 16 vCPUs (Intel Xeon).", "HSE06 single point, 2 runs (36 atoms, 6 k-points, spin-polarised, cell with vacuum): 15 to 18 min each on 16 vCPUs (AMD EPYC).", "HSE06 single point, 3 runs (spin-polarised, cell with vacuum): from 91 min (72 atoms, 6 k-points) to 4.9 h (108 atoms, 6 k-points) on 32 vCPUs, summing to 8.0 h.", "Together these used 311 vCPU-hours.", "These runs were for 5 cuts of its faces together."]}}